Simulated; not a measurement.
{"formula": "La2SiO5", "space_group": "C2/c", "property": "point defect", "of": {"defect": "interstitial H"}, "method": {"name": "r²SCAN supercell at one k-point, searched from several starting structures in PBEsol, corrected for its size, and set against HSE06's band edges", "program": "VASP 6.6.1, with our DFT code for the band edges and the permittivity, and pydefect 0.10.1 for the correction", "known_error": "Hydrogen's levels were 0.07 eV from measured ones on average in eight semiconductors, though in wide gaps it came out deep where a shallow state is also seen; formation energies were 0.5 eV off for Schottky and Frenkel pairs, nearly all in halides, and a like calculation of neutral oxygen vacancies was 0.8 eV off."}, "notes": ["Charges from +1 to −1 were calculated, in a supercell of 96 atoms whose images lie 11.4 Å apart. There, at one mean-value k-point, away from Γ, VASP relaxed eleven defect structures with PBEsol, and then, with r²SCAN, the best at each charge that the defect held. A relaxation stops, often at its first step in the second functional, once it is predicted to gain under 4 meV more in the first or 8 meV in the second, and that gain is counted. One that runs out of steps may have up to 50 meV left. The size correction (after Kumagai and Oba) uses a static permittivity of 11.6 to 15.0 by axis.", "Only its likeliest places were calculated, so a lower one may have been missed. Only the nearest neighbours are listed, so longer bonds may be left out. HSE06 often makes so wide a gap too narrow, by a few tenths of an eV or, in the widest, by over 2 eV, so levels may lie further from one edge or both than is given, and one just inside the true gap may be missed. The edges' error also passes into the formation energies of charged states, and of those with a shallow or localised carrier.", "The remaining notes are on the crystal's structure and ground state.", "The gap in r²SCAN is typically 20 to 30% too narrow, by our tests."], "caution": "Some of these results are doubtful; see the notes after them.", "structure": {"cell": {"a": 11.433, "b": 11.853, "c": 11.655, "beta": 98.8}, "sites": [["La", "8f", 0.0253, 0.1383, 0.4294], ["La", "8f", 0.1411, 0.3571, 0.9302], ["La", "8f", 0.1915, 0.3327, 0.2575], ["Si", "4e", 0, 0.8725, 0.25], ["Si", "8f", 0.1683, 0.4023, 0.5595], ["O", "4e", 0, 0.248, 0.25], ["O", "8f", 0.0217, 0.0514, 0.637], ["O", "8f", 0.0595, 0.3123, 0.5389], ["O", "8f", 0.1155, 0.2077, 0.7898], ["O", "8f", 0.1293, 0.4818, 0.1197], ["O", "8f", 0.1659, 0.22, 0.0767], ["O", "8f", 0.2047, 0.4439, 0.4344], ["O", "8f", 0.2159, 0.1567, 0.3661]], "relaxed_in": "r²SCAN", "starting_structure": "a calculated one from the Materials Project"}, "values": {"host_band_gap_eV": 5.57, "stable_charges": [1, -1], "transition_levels": [{"charges": "+1/-1", "above_valence_band_eV": 3.45, "below_conduction_band_eV": 2.11}], "formation_energy_with_fermi_level_at_valence_band_top_eV": {"+1": -2.09, "-1": 4.82}, "formation_energy_with_fermi_level_in_mid_gap_eV": 0.69, "growth_for_these_energies": {"favours_the_defect": "most", "chemical_potentials_from_elements_at_0_K_eV": {"H": -0.71}, "in_equilibrium_with": ["H₂ gas at 1000 K and 1 bar"]}}, "ground_state": {"method": "r²SCAN", "program": "our DFT code", "energy_above_hull_meV_per_atom": 76, "magnetic_order": "none"}, "notes_on_the_results": {"notes": ["Aligned by the mean electrostatic potential, HSE06's valence-band top lies 0.71 eV below r²SCAN's, and its conduction-band bottom 0.34 eV above r²SCAN's, whose gap is 4.51 eV with the supercell's settings. Unless it is said below, a deep level stays put while those edges move, so its depth changes by that edge's shift.", "The level (+1/−1) takes more than one electron at once (negative U), and there the charge 0 lies 1.35 eV higher with its electron self-trapped (and its self-interaction taken out).", "At a charge of +1, it has 2 O at 1.12 to 1.35 Å. At a charge of −1, it has 2 La at 2.49 Å and 2 O at 2.76 Å.", "Much of the conduction-band bottom lies on La, whose 4f levels r²SCAN misplaces, so the defect's levels are less sure than usual.", "These further numbers aren't settled. The distortion that traps the electron costs 0.92 eV, so that its light would peak at 3.88 eV.", "With the Fermi level at the valence-band top, the formation energy is 2.71 eV at a charge of 0. By these runs that charge is never stable.", "H₂ is taken as no richer than at 1000 K and 1 bar, and all else is at 0 K. Steam and hydrogen's other gaseous compounds are counted only as solids at 0 K, so in a crystal that hydrogen reduces easily the true formation energy is higher. With the Fermi level less than 2.09 eV above the valence-band top, or less than 0.75 eV below the conduction-band bottom, its energy is below zero, so it would form until it had pushed the Fermi level back.", "The remaining notes are on the crystal's structure and ground state.", "The crystal lies 76 meV per atom above another structure of this formula, one from the Materials Project in space group P2_1/c."]}, "run_times": {"this_property": ["Our DFT code, r²SCAN single point (48 atoms, 16 k-points): 11 s on 16 vCPUs (AMD EPYC).", "Our DFT code, HSE06 single point (48 atoms, 8 k-points): 3.7 min on 32 vCPUs (AMD EPYC).", "Our DFT code, r²SCAN single point with band energies (48 atoms, 30 k-points, bands at 4 k-points): 18 s on 16 vCPUs (AMD EPYC).", "Our DFT code, r²SCAN DFPT Γ-point phonons, permittivity and Born charges with their ground state (48 atoms, 16 k-points, further k-points of its own for the field's response): 2.8 min on 16 vCPUs (AMD EPYC).", "pydefect, finite-size charge corrections, 19 runs: 2 to 9 s each on 4 vCPUs (AMD EPYC), summing to 68 s.", "Its runs, timed or not, include those on the perfect crystal, and any on an element, but not those behind its hull of competing phases."]}}